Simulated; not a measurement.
{"formula": "CuNpBr6", "space_group": "C2", "property": "relaxed structure and formation energy", "method": {"name": "r²SCAN+U+rVV10 (U = 3 eV on Cu)", "program": "dft", "known_error": "On oxides, oxysalts and halides of mono- and divalent Cu in our tests, each left out of the fit of its elements' energies, it missed measured formation enthalpies by 0.02 eV per atom on average."}, "notes": ["A learned potential took the relaxation's first steps, and DFT finished it. No distortion of lower symmetry was looked for, except any that an order of spins or orbitals brings, so the crystal may be unstable against one.", "The hull is built from a list of measured and predicted phases of these elements, in the same method. Most of those were relaxed by a learned potential and then loosely by DFT, which in a few left the potential's cell as it was.", "The energies of the metals with a U, and of O₂, F₂ and Cl₂, each have a shift that is fitted to measured formation enthalpies.", "A label such as Br1 counts that element's sites, in the structure's order.", "Through its 4 Br, Cu shares edges with 2 Np. Through its 6 Br, Np shares edges with 2 Cu.", "The formation energy is relative to Cu's fitted energy, α-Np and solid Br₂.", "Our list of phases has no other structure of this formula, so none was compared.", "A partly filled 5f shell has several states in r²SCAN, and a calculation can end in one that is up to 0.1 eV per atom above the lowest, with another gap and another ranking of the magnetic orders.", "The moments on neptunium are the spins alone, without the orbital moment, which opposes the spin and is usually as large or larger. The real moments on neptunium, and their order, may be quite different, or they may vanish.", "Neptunium has no stable isotope, so this crystal is radioactive.", "r²SCAN+U+rVV10 can choose the wrong magnetic order, or give one to a crystal that really has none."], "caution": "Some of these results are doubtful; see the notes after them.", "structure": {"cell": {"a": 6.646, "b": 11.786, "c": 6.673, "beta": 102.83}, "sites": [["Cu", "2a", 0, 0, 0], ["Np", "2b", 0, 0.1049, 0.5], ["Br", "4c", 0.2097, 0.9381, 0.7709], ["Br", "4c", 0.2268, 0.2621, 0.7362], ["Br", "4c", 0.2189, 0.5873, 0.7527]], "relaxed_in": "r²SCAN+U+rVV10 (U = 3 eV on Cu)", "before_relaxation": {"source": "a calculated one, made by putting other elements into a structure from the Materials Project or the Crystallography Open Database and relaxing it with the learned potential PET-OMat", "space_group": "C2", "cell": {"a": 7.528, "b": 13.283, "c": 6.577, "beta": 102.82}, "sites": [["Cu", "2a", 0, 0, 0], ["Np", "2b", 0, 0.0746, 0.5], ["Br", "4c", 0.1734, 0.9249, 0.765], ["Br", "4c", 0.1972, 0.2153, 0.732], ["Br", "4c", 0.2488, 0.5771, 0.7441]]}}, "values": {"formation_energy_eV_per_atom": -1.136, "energy_above_hull_meV_per_atom": 33, "band_gap_eV": 0.2, "gap_is_direct": false, "least_direct_gap_eV": 0.27, "density_g_per_cm3": 5.08, "volume_Å3_per_atom": 31.85, "magnetic_order": "ferrimagnetic", "kind_of_order_is_decided_in_this_method": true, "net_moment_μB_per_formula_unit": 2.0, "dimensions_of_bonding": 1, "is_polar": true, "nearest_neighbours_Å": {"Cu–Br": 2.4, "Np–Br": 2.67}, "neighbours": {"Cu": "4 Br (2 at 2.40 and 2 at 2.43 Å) [CuBr₄, with angles of 95, 99, 130 and 145°]", "Np": "6 Br (2 at 2.67, 2 at 2.79 and 2 at 2.82 Å) [NpBr₆ octahedron, angles 82 to 93°]", "Br1": "1 Cu at 2.40 Å and 1 Np at 2.82 Å", "Br2": "1 Np at 2.67 Å", "Br3": "1 Cu at 2.43 Å and 1 Np at 2.79 Å"}, "shortest_distances_of_other_pairs_Å": {"Cu–Np": 3.56}, "lowest_mixture_of_other_formulas": [{"formula": "NpBr4", "space_group": "I4_1/a", "share_of_atoms": 0.625, "formation_energy_eV_per_atom": -1.599, "structure_is_by_analogy": true}, {"formula": "CuBr2", "space_group": "C2/m", "share_of_atoms": 0.375, "formation_energy_eV_per_atom": -0.451, "structure_is_from": "the Materials Project"}], "energy_above_that_mixture_meV_per_atom": 33}, "notes_on_the_results": {"notes": ["The crystal's relaxation moved far from the starting structure.", "The strongest bonds, judged by their lengths, form chains, and the shortest contact between those is Cu–Br at 3.58 Å.", "Occupations of the d shells' natural orbitals, out of 1 for each spin, with U = 3 eV on Cu: Cu, majority 1.00 × 3, 0.99 × 2 and minority 1.00 × 2, 0.99 × 2, 0.60.", "The electrons with a U may settle in several states, and this is the lowest that a search found in this cell.", "The band gap is indirect, from the zone-boundary point k = (0, 1, 0.5) to the zone-boundary point k = (0, 1, 0). Both edges of the gap belong to the majority spin. The least direct gap within one spin lies at the zone-boundary point k = (0, 1, 0). r²SCAN puts the filled 5f levels of neptunium too high and the empty ones too low, so the real gap may be much wider than r²SCAN's, as it was by 1.5 to 2 eV in our tests of three dioxides. Here k is in the reciprocal axes of the conventional cell.", "Its bands and formation energy have no values with spin–orbit coupling, since the further runs for that didn't find the crystal's gap again, even without the coupling. In r²SCAN+U+rVV10 their gaps are 0.10 eV with it and 0.09 eV without it, on their own k-mesh."]}, "run_times": {"relaxation_and_ground_state": ["r²SCAN+U+rVV10 single point, 8 runs (8 atoms): from 61 s (45 k-points, light settings) to 3.5 min (4×4×4 k-mesh, spin-polarised, light settings) on 4 vCPUs, summing to 18 min.", "r²SCAN+U+rVV10 single point, 17 runs (spin-polarised): from 42 s (8 atoms, 80 k-points, light settings) to 14 min (32 atoms, 16 k-points, light settings) on 16 vCPUs (Intel Xeon), summing to 53 min.", "r²SCAN+U+rVV10 relaxation, with its SCF unconverged, 2 runs (8 atoms, spin-polarised): 4.0 min (80 k-points, 1 step) and 5.3 min (180 k-points) on 16 vCPUs (Intel Xeon).", "r²SCAN+U+rVV10 relaxation, 5 runs (spin-polarised): from 2.1 min (8 atoms, 80 k-points, 2 steps) to 21 min (8 atoms, 80 k-points, 16 steps) on 16 vCPUs, summing to 42 min.", "r²SCAN+U+rVV10 search for the lowest filling of the orbitals (8 atoms, 12 k-points, spin-polarised, light settings): 4.8 min on 4 vCPUs (Intel Xeon).", "r²SCAN+U+rVV10 single point with band energies, 5 runs (8 atoms, 180 k-points, spin-polarised): from 2.4 min to 3.0 min (both of those: bands at 153 k-points) on 16 vCPUs, summing to 13 min.", "r²SCAN+U+rVV10 single point with band energies (8 atoms, 45 k-points, bands at 17 k-points, spin-polarised): 3.7 min on 4 vCPUs (Intel Xeon).", "r²SCAN+U+rVV10+SOC single point with band energies, 2 runs (8 atoms, 45 k-points): 11 min (bands at 17 k-points) and 16 min (with a search for the band edges over many further k-points) on 16 vCPUs (Intel Xeon).", "Together these used 40 vCPU-hours."]}}